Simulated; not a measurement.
{"formula": "Pt7ZnSi2", "space_group": "I4/mmm", "property": "electric field gradients and quadrupole couplings", "method": {"name": "r²SCAN", "program": "dft", "known_error": "These runs use's own PAW data, which differ from the ground state's."}, "notes": ["The gradients are for atoms at rest. Vzz is the tensor's principal value of largest size. A coupling is the size of eQVzz/h, for the isotope's tabulated quadrupole moment Q (Stone, IAEA, INDC(NDS)-0833, 2021). A site's number counts its element's sites in the structure's order.", "Spin–orbit coupling is left out, which can move the gradients at and beside Pt. In our tests it moved some heavy elements' by next to nothing, and Bi's in Bi₂Se₃ by over half."], "caution": "Some of these results are doubtful; see the notes after them.", "structure": {"cell": {"a": 3.959, "c": 19.408}, "sites": [["Pt", "2a", 0, 0, 0], ["Pt", "4d", 0, 0.5, 0.25], ["Pt", "8g", 0, 0.5, 0.1021], ["Zn", "2b", 0, 0, 0.5], ["Si", "4e", 0, 0, 0.1737]], "relaxed_in": "r²SCAN", "starting_structure": "a guess, made by putting other elements into another crystal's structure, and relaxing or resizing it with learned potentials"}, "values": {"sites": {"Pt1": {"Vzz_1e21_V_per_m2": -9.24, "asymmetry": 0.0, "Vzz_axis": "along c"}, "Pt2": {"Vzz_1e21_V_per_m2": 0.97, "asymmetry": 0.0, "Vzz_axis": "along c"}, "Pt3": {"Vzz_1e21_V_per_m2": -7.43, "asymmetry": 0.55, "Vzz_axis": "at right angles to c"}, "Zn": {"Vzz_1e21_V_per_m2": 0.29, "asymmetry": 0.0, "isotope": "67Zn", "quadrupole_coupling_size_MHz": 0.867, "highest_NQR_line_MHz": 0.26}, "Si": {"Vzz_1e21_V_per_m2": 0.6, "asymmetry": 0.0}}}, "ground_state": {"method": "r²SCAN", "program": "dft", "energy_above_hull_meV_per_atom": 0, "magnetic_order": "none"}, "notes_on_the_results": {"notes": ["At Pt2, a coarser mesh of k-points changes the gradient by 7%.", "By Löwdin's projections in the DFT code, Pt1's d orbitals hold 9.18 electrons, and dxy + dx²−y² − (dxz + dyz)/2 − dz² is +0.05, with z along the axis of Vzz; Pt2's d orbitals hold 9.00 electrons, and dxy + dx²−y² − (dxz + dyz)/2 − dz² is −0.02, with z along the axis of Vzz; Pt3's d orbitals hold 9.07 electrons, and dxy + dx²−y² − (dxz + dyz)/2 − dz² is +0.15, with z along the axis of Vzz. These counts move charge from anions to cations, so they compare only between sites with like neighbours, and to about 0.03 electron. A positive imbalance makes Vzz more positive, but uneven p orbitals, which aren't counted, often outweigh it.", "The gradient at Pt1, Pt2 and Pt3 is what is left of large parts that cancel.", "At Zn and Si, a coarser mesh of k-points may change the gradient by up to a quarter, or by 0.04 × 10²¹ V/m² where it is small.", "We haven't compared a gradient at Pt1, Pt2 and Pt3 with measurement, so the known error doesn't cover it."]}, "run_times": {"this_property": ["r²SCAN single point with electric field gradients (10 atoms, 2,700 k-points): 54 s on 4 vCPUs (Intel Xeon).", "r²SCAN single point with electric field gradients on a coarser k-mesh as a check (10 atoms, 1,600 k-points): 94 s on 4 vCPUs (Intel Xeon).", "r²SCAN single point (10 atoms, 675 k-points): 29 s on 4 vCPUs (AMD EPYC).", "Together these used 12 vCPU-minutes."]}}